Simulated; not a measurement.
{"formula": "Ba2CuTeO6", "space_group": "C2/m", "property": "the optical frequencies, with the atoms that move in each", "method": {"name": "lattice dynamics at Γ, starting from the crystal as relaxed in RPBE", "program": "our DFT code", "run_in": "RPBE", "as_run": ["Our DFT code calculated the vibrations at Γ by perturbation theory in RPBE, for the relaxed crystal, in its magnetic order and averaged over that order's domains."], "in_general": "The harmonic frequencies at the zone centre of the primitive cell are calculated in the ground state's own method and magnetic order, for a metal or an insulator. They leave out the longitudinal shift, anharmonicity and the rest of the zone, so they can't show that a crystal is stable. Against 15 or more crystals' measurements, r²SCAN's and HSE06's highest frequency was typically 2 or 3% off, more if soft. Our DFT code gives the force constants, or VASP the forces on displaced atoms, from which our own scripts take them. The scripts impose the crystal's symmetry and the acoustic sum rule, and find the modes."}, "notes": ["Our DFT code calculated the vibrations at Γ by perturbation theory in RPBE, for the relaxed crystal, in its magnetic order and averaged over that order's domains."], "structure": {"cell": {"a": 11.142, "b": 5.766, "c": 10.312, "beta": 104.64}, "sites": [["Ba", "4i", 0.1361, 0, 0.3986], ["Ba", "4i", 0.2767, 0, 0.8557], ["Cu", "4i", 0.4239, 0, 0.2125], ["Te", "2a", 0, 0, 0], ["Te", "2d", 0, 0.5, 0.5], ["O", "4i", 0.1433, 0, 0.1522], ["O", "4i", 0.3582, 0, 0.583], ["O", "8j", 0.0902, 0.2468, 0.9224], ["O", "8j", 0.0818, 0.2693, 0.6353]], "relaxed_in": "RPBE", "starting_structure": "a calculated one from the Open Quantum Materials Database"}, "values": {"lowest_optical_vibration_at_Γ_in_cm⁻¹": 38, "highest_vibration_at_Γ_without_the_longitudinal_shift_in_cm⁻¹": 617}, "notes_on_the_results": {"notes": ["Optical vibrations at Γ in cm⁻¹, each with the element that has the largest share of its kinetic energy: 38 (58% Ba), 59 (58% Ba), 73 (94% Ba), 74 (77% Ba), 76 (82% Ba), 79 (72% Ba), 94 (51% Ba), 98 (97% Ba), 98 (70% Ba), 105 (97% Ba), 106 (96% Ba), 110 (45% Ba), 118 (68% O), 122 (42% Ba), 129 (77% Cu), 129 (41% Ba), 133 (78% O), 142 (56% Cu), 151 (94% O), 156 (69% O), 172 (98% O), 177 (52% Cu), 179 (72% Te), 208 (76% O), 223 (96% O), 237 (52% O), 241 (55% Cu), 241 (94% O), 248 (59% Cu), 279 (91% O), 283 (91% O), 294 (60% O), 310 (83% O), 317 (86% O), 330 (70% O), 345 (99% O), 351 (99% O), 355 (68% O), 360 (100% O), 360 (78% O), 368 (72% O), 371 (99% O), 399 (99% O), 407 (83% O), 436 (95% O), 475 (98% O), 488 (95% O), 505 (100% O), 519 (99% O), 527 (88% O), 535 (100% O), 536 (85% O), 546 (95% O), 595 (89% O), 606 (100% O), 613 (86% O), 617 (99% O). In a polar crystal these are the transverse frequencies.", "Each element's frequency in cm⁻¹, if one of its atoms moved in every primitive cell, all in step, with the other atoms held, as a root mean square over sites and directions: Ba 95, Cu 201, Te 272 and O 389. The root mean square of all the frequencies at Γ, with the three acoustic ones as zero, is 322 cm⁻¹."]}, "run_times": {"this_calculation": ["Our DFT code, RPBE DFPT Γ-point phonons with their ground state (40 atoms, 45 k-points, spin-polarised): 6.2 h on 16 vCPUs (AMD EPYC)."]}}